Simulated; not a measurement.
{"formula": "GeS", "space_group": "Pnma", "property": "band gap", "method": {"name": "HSE06, without phonons or spin–orbit coupling, but for the values that name the coupling", "program": "dft", "known_error": "In our tests on 150 semiconductors to which it gave 1 to 4 eV, HSE06 missed the measured gap by 0.3 eV on average, and was up to about 1 eV too narrow in ionic ones."}, "notes": ["HSE06's band edges were sought on its k-mesh, at points where the ground state's bands lie at or near their edges, and where its own levels pointed to a narrower gap. So a place that symmetry doesn't fix is usually taken from those bands, and is only rough.", "Coordinates of k are in the reciprocal axes of the conventional cell."], "structure": {"cell": {"a": 10.574, "b": 3.604, "c": 4.424}, "sites": [["Ge", "4c", 0.1244, 0.25, 0.1302], ["S", "4c", 0.3476, 0.25, 0.9902]], "relaxed_in": "r²SCAN+rVV10", "starting_structure": "a measured one from the Crystallography Open Database"}, "values": {"band_gap_eV": 1.69, "gap_type": "indirect, but nearly direct", "valence_top_at": "Γ", "conduction_bottom_at": "near k = (0, 0.36, 0)", "least_direct_gap_eV": 1.7, "least_direct_gap_at": "Γ", "band_gap_with_spin_orbit_eV": 1.69}, "measured": ["The measured band gap is 1.69 eV, an indirect gap, extrapolated to 0 K, by optical absorption, on an exfoliated flake, taken here to be of the form with space group Pnma (Tołłoczko et al., Materials Advances, 2020).", "The measured least direct gap is 1.7 eV, at 20 K, by photoreflectance, on an as-grown bulk sample (Tołłoczko et al., Materials Advances, 2020).", "A measured gap includes the effects of vibrations and of spin–orbit coupling, which usually narrow it, and an optical one is lower again by the exciton's binding. Where the gap is indirect, a value that isn't said to be direct or indirect may be the lowest direct gap.", "Measured: band gap 1.8 eV (300 K).", "Measured: band gap 1.69 eV (orthorhombic layered, 80 K, optical absorption).", "Measured: band gap 1.7 eV (orthorhombic distorted rocksalt).", "Measured: smallest direct gap 1.59 eV (single crystal, 295 K, photoreflectance).", "Measured: smallest direct gap 1.6 eV (single crystal, room-temperature absorption)."], "ground_state": {"method": "r²SCAN+rVV10", "program": "dft", "energy_above_hull_meV_per_atom": 20, "band_gap_eV": 1.29, "magnetic_order": "none"}, "notes_on_the_results": {"notes": ["Spin–orbit coupling doesn't change the gap in r²SCAN on this structure, and so is taken not to change HSE06's."]}, "run_times": {"this_property": ["HSE06 single point with band energies (8 atoms, 96 k-points, bands at 3 k-points): 66 s on 16 vCPUs (Intel Xeon).", "r²SCAN single point, 2 runs (8 atoms): 4 s (60 k-points) and 7 s (240 k-points) on 4 vCPUs (Intel Xeon).", "r²SCAN single point with band energies, 2 runs (8 atoms, 60 k-points): 5 s (bands at 14 k-points) and 9 s (bands at 100 k-points) on 4 vCPUs (Intel Xeon).", "r²SCAN+SOC single point with band energies (8 atoms, 60 k-points, with a search for the band edges): 1.8 min on 16 vCPUs (Intel Xeon).", "Together these used 48 vCPU-minutes.", "Of these, the runs added for a study of the band edges with spin–orbit coupling used 30 vCPU-minutes."]}}